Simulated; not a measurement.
{"formula": "K3NpPu3Se8", "space_group": "R-3m", "property": "relaxed structure and formation energy", "method": {"name": "r²SCAN+rVV10", "program": "dft", "known_error": "On compounds of Pa to Cm in our tests, with or without rVV10, it missed over 50 measured formation enthalpies by 0.07 to 0.08 eV per atom and 147 volumes by 2.2% on average."}, "notes": ["A learned potential took the relaxation's first steps, and DFT finished it. No distortion of lower symmetry was looked for, except any that an order of spins or orbitals brings, so the crystal may be unstable against one.", "The hull is built from a list of measured and predicted phases of these elements, in the same method. Most of those were relaxed by a learned potential and then loosely by DFT, which in a few left the potential's cell as it was.", "In our tests the cohesive energies of Th to Cm missed by up to 1 eV per atom.", "The density takes Pu's mass number as 244.", "A label such as Se1 counts that element's sites, in the structure's order.", "The formation energy is relative to bcc K, α-Np, distorted δ-Pu (not its usual form, antiferromagnetic in r²SCAN+rVV10, unlike the real metal) and trigonal Se.", "Our list of phases has no other structure of this formula, so none was compared.", "A partly filled 5f shell has several states in r²SCAN, and a calculation can end in one that is up to 0.1 eV per atom above the lowest, with another gap and another ranking of the magnetic orders.", "The moments on neptunium and plutonium are the spins alone, without the orbital moment, which opposes the spin and is usually as large or larger. The real moments on neptunium and plutonium, and their order, may be quite different, or they may vanish. With five 5f electrons plutonium's real moment is about 1 μB at most, and with six it is zero, so a larger spin here doesn't mean a larger real moment.", "Neptunium and plutonium have no stable isotopes, so this crystal is radioactive.", "r²SCAN+rVV10 can choose the wrong magnetic order, or give one to a crystal that really has none."], "caution": "Some of these results are doubtful; see the notes after them.", "structure": {"cell": {"a": 8.518, "c": 22.738}, "sites": [["K", "9d", 0.5, 0, 0.5], ["Np", "3a", 0, 0, 0], ["Pu", "9e", 0.5, 0, 0], ["Se", "6c", 0, 0, 0.2635], ["Se", "18h", 0.1618, 0.8382, 0.0679]], "relaxed_in": "r²SCAN+rVV10", "before_relaxation": {"source": "a calculated one from the Alexandria database", "space_group": "R-3m", "cell": {"a": 8.463, "c": 23.203}, "sites": [["K", "9d", 0.5, 0, 0.5], ["Np", "3a", 0, 0, 0], ["Pu", "9e", 0.5, 0, 0], ["Se", "6c", 0, 0, 0.2655], ["Se", "18h", 0.1642, 0.8358, 0.0661]]}}, "values": {"formation_energy_eV_per_atom": -1.787, "energy_above_hull_meV_per_atom": 11, "cohesive_energy_eV_per_atom": 4.48, "band_gap_eV": 0.42, "gap_is_direct": false, "least_direct_gap_eV": 0.5, "density_g_per_cm3": 5.99, "volume_Å3_per_atom": 31.75, "magnetic_order": "ferromagnetic", "kind_of_order_is_decided_in_this_method": false, "net_moment_μB_per_formula_unit": 18.0, "dimensions_of_bonding": 3, "is_polar": false, "nearest_neighbours_Å": {"Np–Se": 2.84, "Pu–Se": 2.93, "K–Se": 3.3}, "neighbours": {"K": "6 Se at 3.30 Å [KSe₆ octahedron, angles 77 to 103°]", "Np": "6 Se at 2.84 Å [NpSe₆ octahedron, angles 87 to 93°]", "Pu": "6 Se at 2.93 Å [PuSe₆ octahedron, angles 83 to 97°]", "Se1": "3 Pu at 2.93 Å and 3 K at 3.30 Å", "Se2": "1 Np at 2.84 Å, 2 Pu at 2.93 Å and 2 K at 3.30 Å"}, "lowest_mixture_of_other_formulas": [{"formula": "KPuSe2", "space_group": "R-3m", "share_of_atoms": 0.8, "formation_energy_eV_per_atom": -1.837, "structure_is_from": "Alexandria"}, {"formula": "NpSe2", "space_group": "Pbcm", "share_of_atoms": 0.2, "formation_energy_eV_per_atom": -1.643, "structure_is_by_analogy": true}], "energy_above_that_mixture_meV_per_atom": 11}, "notes_on_the_results": {"notes": ["Through its 6 Se, Np shares edges with 6 Pu. Through its 6 Se, Pu shares edges with 2 Np and 4 Pu. That count leaves out K.", "The magnetic order is undecided, since an order that lay near or below parallel spins in rougher runs has no final run on this structure.", "Relaxing the crystal in its magnetic order failed or led to another order, so its structure is not its own minimum.", "The band gap is indirect, from Γ to the zone-boundary point k = (0.5, 0, 0.5). Both edges of the gap belong to the majority spin. The least direct gap within one spin lies at the zone-boundary point k = (0, 0, 1.5). r²SCAN puts the filled 5f levels of neptunium and plutonium too high and the empty ones too low, so the real gap may be much wider than r²SCAN's. Here k is in the reciprocal axes of the conventional cell.", "Its bands and formation energy have no values with spin–orbit coupling, since the further runs for that didn't find the crystal's gap again, even without the coupling. In r²SCAN+rVV10 their gaps are 0.27 eV with it and 0.07 eV without it, on their own k-mesh."]}, "run_times": {"relaxation_and_ground_state": ["The learned potential PET-OMat, first guess at the structure, which DFT may not use (15 atoms): 12 s on 4 vCPUs (AMD EPYC).", "r²SCAN+rVV10 single point (15 atoms, 25 k-points, spin-polarised): 5.2 min on 4 vCPUs (Intel Xeon).", "r²SCAN+rVV10 single point, 19 runs (spin-polarised): from 50 s (30 atoms, 49 k-points, light settings) to 24 min (15 atoms, 108 k-points, light settings) on 16 vCPUs, summing to 2.2 h.", "r²SCAN+rVV10 relaxation, 7 runs (15 atoms, spin-polarised): from 1.7 min (50 k-points, 2 steps) to 20 min (50 k-points, 5 steps) on 16 vCPUs, summing to 55 min.", "r²SCAN+rVV10 relaxation (30 atoms, 24 k-points, spin-polarised, 5 steps): 36 min on 32 vCPUs (Intel Xeon).", "r²SCAN+rVV10 relaxation, with its SCF unconverged, 2 runs (spin-polarised): 4.6 min (15 atoms, 50 k-points) and 17 min (30 atoms, 24 k-points) on 16 vCPUs (Intel Xeon).", "r²SCAN+rVV10 single point with band energies, 4 runs (15 atoms, spin-polarised): from 4.3 min (3×3×3 k-mesh, bands at 12 k-points) to 14 min (84 k-points, bands at 112 k-points) on 16 vCPUs (Intel Xeon), summing to 40 min.", "r²SCAN+rVV10+SOC single point with band energies, 2 runs (15 atoms, 3×3×3 k-mesh): 17 min (bands at 12 k-points) and 51 min (with a search for the band edges over many further k-points) on 16 vCPUs (Intel Xeon).", "Together these used 103 vCPU-hours."]}}